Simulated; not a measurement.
{"formula": "(NH4)2PaF7", "space_group": "P2_1/c", "property": "surface energy and band edges", "of": {"face": "(1 0 -1)", "termination": "F, with F at 0.57 Å beneath it as cut"}, "method": {"name": "r²SCAN+rVV10 on a slab, with HSE06 for the band edges that are marked so", "program": "dft", "known_error": "In our tests on ten faces, ionisation energies were on average 0.4 eV off in HSE06 and 0.8 in r²SCAN, and up to 1.1 and 1.7 too low (MgO), and seven faces' affinities 0.3 and 0.4 eV off on average, and up to 0.9 and 1.2; the surface energy is untested."}, "notes": ["The band edges are the crystal's own, and leave out the face's states in the gap.", "Layers, chains or molecules can stay where the learned potential left them, with forces under the limit, so the outer atoms' moves are unsure.", "The cut isn't flat, but goes round some atoms.", "The cut breaks 4.1 Pa–F (2.34 to 2.54 Å) bonds per nm², besides 6.2 H–F (1.79 to 2.20 Å) contacts and 2.1 H···F (2.05 Å) hydrogen bonds, for the two new faces together.", "The slab is bare and stoichiometric. A learned potential (PET-OMat) chose its cut and starting positions, from which r²SCAN+rVV10 relaxed it, with its middle held. A reconstruction may have been missed.", "The remaining notes are on the crystal's structure and ground state.", "Few compounds of Pa have been made, so a missing competing phase is likelier than usual.", "Where empty 5f levels set the gap, that in r²SCAN+rVV10 can be far narrower than a hybrid functional's, and we haven't tested it against measurement.", "With spin–orbit coupling a gap in r²SCAN+rVV10 is usually too narrow, so it needn't be nearer the real one than the gap without."], "caution": "The crystal's structure or ground state is in some doubt; see the notes after the results.", "values": {"surface_energy_J_per_m2": 0.31, "ionisation_energy_eV": 9.32, "electron_affinity_eV": 4.68, "ionisation_energy_hse06_eV": 10.4, "electron_affinity_hse06_eV": 4.09, "gap_at_face_eV": 4.44, "filled_surface_states_above_valence_top_eV": 0.19, "tensile_surface_stress_averaged_over_directions_N_per_m": 0.4, "outer_atoms_move_out_from_slab_middle_A": {"F": -0.1}}, "structure": {"cell": {"a": 8.069, "b": 6.838, "c": 11.717, "beta": 90.36}, "sites": [["N", "4e", 0.0567, 0.0356, 0.3283], ["N", "4e", 0.4355, 0.5162, 0.1698], ["H", "4e", 0.0287, 0.5578, 0.1085], ["H", "4e", -0.0012, 0.0504, 0.2508], ["H", "4e", 0.1082, 0.6015, 0.8342], ["H", "4e", 0.1489, 0.1384, 0.336], ["H", "4e", 0.3491, 0.5937, 0.2157], ["H", "4e", 0.3756, 0.0918, 0.6252], ["H", "4e", 0.5203, 0.0422, 0.7262], ["H", "4e", 0.4951, 0.6105, 0.1164], ["Pa", "4e", 0.2473, 0.5246, 0.4951], ["F", "4e", 0.0001, 0.5781, 0.5943], ["F", "4e", 0.1856, 0.2461, 0.0783], ["F", "4e", 0.2016, 0.6652, 0.019], ["F", "4e", 0.2065, 0.6638, 0.3246], ["F", "4e", 0.3156, 0.1923, 0.8657], ["F", "4e", 0.3284, 0.5786, 0.6673], ["F", "4e", 0.4911, 0.6647, 0.4551]], "relaxed_in": "r²SCAN+rVV10", "starting_structure": "a measured one from the Crystallography Open Database", "slab": {"atoms": 216, "thickness_A": 20.0, "surface_cell": {"a": 6.84, "b": 14.18, "gamma": 90.0}}}, "ground_state": {"method": "r²SCAN+rVV10", "program": "dft", "energy_above_hull_meV_per_atom": 0, "magnetic_order": "none"}, "notes_on_the_results": {"notes": ["The values leave out spin–orbit coupling, which takes the crystal's gap from 4.64 to 4.30 eV, and can move both band edges.", "The remaining notes are on the crystal's structure and ground state.", "The ground state's band edges weren't searched for again with spin–orbit coupling, so its gap with that may be too wide."]}, "run_times": {"this_property": ["The learned potential PET-OMat, first guess at the structure, which DFT may not use (72 atoms): 40 s on 4 vCPUs (AMD EPYC).", "The learned potential PET-OMat, screening and relaxations of candidate slabs, 5 runs: from 9 s (at most 128 atoms) to 20 min (at most 200 atoms, 6 faces) on 16 vCPUs, summing to 36 min.", "r²SCAN+rVV10 relaxation in a fixed cell, 8 runs (6 k-points, cell with vacuum): from 60 s (144 atoms, 12 steps) to 5.8 min (216 atoms, 13 steps) on 16 vCPUs, summing to 17 min.", "r²SCAN+rVV10 single point, 15 runs: from 21 s (72 atoms, 18 k-points) to 2.1 min (216 atoms, 6 k-points, cell with vacuum) on 16 vCPUs, summing to 15 min.", "r²SCAN+rVV10 single point with band energies, 6 runs: from 6 s (72 atoms, 8 k-points, bands at 1 k-point) to 4.6 min (216 atoms, 6 k-points, bands at 17 k-points, cell with vacuum) on 16 vCPUs, summing to 15 min.", "HSE06 single point with band energies (72 atoms, 8 k-points, bands at 1 k-point): 4.0 min on 16 vCPUs (Intel Xeon).", "HSE06 single point, 3 runs (144 atoms, cell with vacuum): from 67 min (2 k-points) to 3.9 h (4 k-points) on 32 vCPUs, summing to 6.3 h.", "HSE06 single point (72 atoms, 4 k-points, cell with vacuum): 5.5 min on 16 vCPUs (AMD EPYC).", "Together these used 225 vCPU-hours.", "These runs were for 4 cuts of its faces together."]}}